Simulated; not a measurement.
{"formula": "Ba5Fe3F19", "space_group": "I4/m", "property": "band gap and magnetic moments under pressure", "method": {"name": "r²SCAN+U (U = 2.5 eV on Fe), from cells of slightly less and more volume with the shape and atoms relaxed, at 0 K", "program": "dft", "known_error": "In our tests of r²SCAN on nine mostly stiff crystals without moments, the gap's dE/d ln V was on average 1.0 eV from the measured one and its dE/dP 7 meV per GPa, though a soft crystal's error per GPa can be many times that, and those tests say nothing of a magnet's slopes."}, "notes": ["The remaining notes are on the crystal's structure and ground state.", "In our tests on five chlorides and bromides, the gap in r²SCAN with a U was up to 1.5 eV too narrow. We have tested no fluoride, whose gap may be several eV too narrow.", "r²SCAN+U can choose the wrong magnetic order, or give one to a crystal that really has none."], "caution": "Some of these results are doubtful; see the notes after them.", "structure": {"cell": {"a": 14.827, "c": 7.717}, "sites": [["Ba", "4d", 0, 0.5, 0.25], ["Ba", "8h", 0.0535, 0.2158, 0], ["Ba", "8h", 0.2554, 0.4241, 0], ["Fe", "4e", 0, 0, 0.2517], ["Fe", "8h", 0.1779, 0.6589, 0], ["F", "2a", 0, 0, 0], ["F", "2b", 0, 0, 0.5], ["F", "8h", 0.0757, 0.3825, 0], ["F", "8h", 0.1152, 0.5442, 0], ["F", "8h", 0.2308, 0.2451, 0], ["F", "16i", 0.0531, 0.8821, 0.2353], ["F", "16i", 0.0905, 0.6977, 0.1743], ["F", "16i", 0.1025, 0.243, 0.3309]], "relaxed_in": "r²SCAN+U (U = 2.5 eV on Fe)", "starting_structure": "a guess, made by putting other elements into another crystal's structure, and relaxing or resizing it with learned potentials"}, "values": {"gap_slope_with_pressure_meV_per_GPa": -74.5, "gap_slope_with_log_volume_eV": 3.99, "least_direct_gap_slope_with_log_volume_eV": 4.01, "log_moment_slope_with_log_volume": 0.01, "hydrostatic_bulk_modulus_GPa": 53.5}, "ground_state": {"method": "r²SCAN+U", "program": "dft", "energy_above_hull_meV_per_atom": 0, "band_gap_eV": 3.39, "magnetic_order": "antiferromagnetic", "kind_of_order_is_decided_in_this_method": false}, "notes_on_the_results": {"notes": ["With 2% less and more volume (steps of 0.02 in ln V), and the shape and atoms relaxed, in the same magnetic order, the pressure changes by +1.14 and −1.00 GPa, which is a bulk modulus of 53.5 GPa. Each 1% of volume changes a by 0.39% and c by 0.22%.", "The r²SCAN+U gap changes by −80 meV when squeezed and by +80 meV when stretched, so dE/d ln V is 3.99 eV and dE/dP is −74.5 meV per GPa.", "The least direct gap changes by −80 meV when squeezed and by +81 meV when stretched, so its dE/d ln V is 4.01 eV and its dE/dP is −74.9 meV per GPa.", "The integral of the spin density's size, which is 0.56 μB per atom, changes by −0.01% when squeezed and by +0.01% when stretched, so d ln m/d ln V is 0.01.", "Its elastic constants didn't settle whether the structure is mechanically stable, and these results are for it with its symmetry kept.", "The remaining notes are on the crystal's structure and ground state.", "The magnetic order is undecided, since the lowest states are too close to rank with confidence."]}, "run_times": {"this_property": ["r²SCAN+U relaxation in a fixed cell, 5 runs (54 atoms, 45 k-points, spin-polarised): from 3.3 min (3 steps) to 5.8 min (6 steps) on 16 vCPUs (Intel Xeon), summing to 22 min.", "r²SCAN+U single point with band energies, 3 runs (54 atoms, 45 k-points, spin-polarised): from 55 s (bands at 17 k-points) to 3.3 min (bands at 15 k-points) on 16 vCPUs, summing to 7.3 min.", "Together these used 7.7 vCPU-hours."]}}